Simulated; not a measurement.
{"formula": "RbCu2Br3", "space_group": "Cmcm", "property": "electronic permittivity and Born charges", "method": {"name": "HSE06 perturbation theory, with the ions held, on the structure from r²SCAN+rVV10", "program": "dft", "known_error": "In our tests of HSE06 on 19 crystals without moments, the electronic permittivity was typically 2% from the measured one, and at worst 35% too low."}, "notes": ["The indices and the reflectance, at normal incidence, hold well below the gap and above the vibrations, and the polarisability is by Clausius and Mossotti's relation. A single permittivity is a mean over directions, and the single index and the reflectance follow from the mean electronic permittivity. The principal indices are listed lowest first, and the birefringence is their spread.", "Tensors have x along a and y in the plane of a and b, and a Born tensor is that of the atom at its site's listed position, with a row for each direction of the field. An element's sites are numbered in the structure's order.", "The structure's stability wasn't tested in HSE06.", "The remaining notes are on the crystal's structure and ground state.", "r²SCAN binds monovalent Cu in halides too weakly against divalent Cu and the metal, by 0.3 to 0.5 eV for each Cu atom in our tests against measurement. So it makes the real CuCl, CuBr and CuI unstable, and halides with less Cu too stable.", "r²SCAN+rVV10 puts Cu's and Ag's filled d levels too high, so such a compound's gap is typically 1 to 2 eV too narrow, and can close."], "values": {"electronic_permittivity": 3.39, "refractive_index": 1.84, "principal_refractive_indices": [1.821, 1.838, 1.868], "birefringence": 0.046, "reflectance_below_the_gap": 0.088, "electronic_polarisability_Å3_per_formula_unit": 17.2, "electronic_permittivity_tensor": [[3.38, 0, 0], [0, 3.32, 0], [0, 0, 3.49]], "born_charges_e": [{"site": "Rb", "mean": 1.35, "tensor": [[1.39, 0, 0], [0, 1.3, 0], [0, 0, 1.34]]}, {"site": "Cu", "mean": 0.93, "tensor": [[1.01, 0, 0], [0, 0.85, -0.11], [0, -0.05, 0.94]]}, {"site": "Br1", "mean": -1.11, "tensor": [[-1.22, 0, 0], [0, -1.0, 0], [0, 0, -1.12]]}, {"site": "Br2", "mean": -1.05, "tensor": [[-1.1, -0.38, 0], [-0.31, -1.01, 0], [0, 0, -1.05]]}]}, "structure": {"cell": {"a": 10.051, "b": 12.448, "c": 5.197}, "sites": [["Rb", "4c", 0, 0.1964, 0.25], ["Cu", "8e", 0.3294, 0, 0], ["Br", "4c", 0, 0.6115, 0.25], ["Br", "8g", 0.2089, 0.8691, 0.25]], "relaxed_in": "r²SCAN+rVV10", "starting_structure": "a calculated one from the Materials Project"}, "ground_state": {"method": "r²SCAN+rVV10", "program": "dft", "energy_above_hull_meV_per_atom": 5, "magnetic_order": "none"}, "run_times": {"this_property": ["HSE06 single point (12 atoms, 16 k-points): 13 s on 16 vCPUs (AMD EPYC).", "HSE06 DFPT permittivity and Born charges with their ground state (12 atoms, 16 k-points, further k-points of its own for the field's response): 69 s on 16 vCPUs (AMD EPYC).", "Together these used 22 vCPU-minutes."]}}